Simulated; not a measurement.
{"formula": "Hf2TaSi2", "space_group": "P4/mbm", "property": "relaxed structure and formation energy", "method": {"name": "r²SCAN", "program": "dft", "known_error": "On alloys and other crystals with few anions or none in our tests, it missed measured formation enthalpies by 0.05 eV per atom and volumes by 1.5% on average. Its competing phases and elements may have used any of our builds. Put on one zero, their energies agreed within 0.13 meV per atom in nine of ten, but about one magnetic run in fifty ended in another state."}, "notes": ["A learned potential took the relaxation's first steps, and DFT finished it. No distortion of lower symmetry was looked for, except any that an order of spins or orbitals brings, so the crystal may be unstable against one.", "The values with spin–orbit coupling rest on a further run, with no atom moved. All the others leave it out.", "The hull is built from a list of measured and predicted phases of these elements, in the same method. Most of those were relaxed by a learned potential and then loosely by DFT, which in a few left the potential's cell as it was.", "In our tests the cohesive energies of 22 transition metals missed by 0.4 eV per atom on average, and a compound carries its elements' errors in proportion.", "The states at the Fermi level are averaged over about 0.1 eV.", "The formation energy is relative to hcp Hf, bcc Ta and diamond Si.", "Our list of phases has no other structure of this formula, so none was compared."], "structure": {"cell": {"a": 6.795, "c": 3.703}, "sites": [["Hf", "4g", 0.1751, 0.6751, 0], ["Ta", "2b", 0, 0, 0.5], ["Si", "4h", 0.3745, 0.8745, 0.5]], "relaxed_in": "r²SCAN", "before_relaxation": {"source": "a calculated one, made by putting other elements into a structure from the Materials Project or the Crystallography Open Database and relaxing it with the learned potential PET-OMat", "space_group": "P4/mbm", "cell": {"a": 6.822, "c": 3.716}, "sites": [["Hf", "4g", 0.175, 0.675, 0], ["Ta", "2b", 0, 0, 0.5], ["Si", "4h", 0.3745, 0.8745, 0.5]]}}, "values": {"formation_energy_eV_per_atom": -0.84, "energy_above_hull_meV_per_atom": 0, "cohesive_energy_eV_per_atom": 6.84, "band_gap_eV": 0.0, "states_at_fermi_level_per_eV_per_atom": 0.31, "unenhanced_sommerfeld_coefficient_mJ_per_K2_per_mol_of_atoms": 0.74, "density_g_per_cm3": 11.54, "volume_Å3_per_atom": 17.1, "magnetic_order": "none", "formation_energy_with_spin_orbit_eV_per_atom": -0.845, "band_gap_with_spin_orbit_eV": 0.0, "states_at_fermi_level_with_spin_orbit_per_eV_per_atom": 0.33, "dimensions_of_bonding": 3, "is_polar": false, "nearest_neighbours_Å": {"Si–Si": 2.41, "Hf–Si": 2.66, "Ta–Si": 2.68}, "neighbours": {"Hf": "6 Si (2 at 2.66 and 4 at 2.78 Å), 4 Ta at 3.12 Å and 5 Hf (1 at 3.37 and 4 at 3.55 Å)", "Ta": "4 Si at 2.68 Å and 8 Hf at 3.12 Å [distorted cuboctahedron]", "Si": "1 Si at 2.41 Å, 6 Hf (2 at 2.66 and 4 at 2.78 Å) and 2 Ta at 2.68 Å"}, "shortest_distances_of_other_pairs_Å": {"Ta–Ta": 3.7}, "lowest_mixture_of_other_formulas": [{"formula": "Hf5TaSi4", "space_group": "P4/m", "share_of_atoms": 0.571, "formation_energy_eV_per_atom": -0.836, "structure_is_by_analogy": true}, {"formula": "Hf2Ta3Si4", "space_group": "P2_1/c", "share_of_atoms": 0.257, "formation_energy_eV_per_atom": -0.804, "structure_is_from": "Alexandria"}, {"formula": "HfTaSi", "space_group": "Pnma", "share_of_atoms": 0.171, "formation_energy_eV_per_atom": -0.745, "structure_is_from": "OQMD"}], "energy_above_that_mixture_meV_per_atom": -27}, "notes_on_the_results": {"notes": ["The relaxed crystal is itself among the listed phases, one from Alexandria.", "No lower state came from starting with parallel or opposed spins."]}, "run_times": {"relaxation_and_ground_state": ["The learned potential PET-MAD, first guess at the structure, which DFT may not use (10 atoms): 13 s on 4 vCPUs (AMD EPYC).", "r²SCAN single point, 10 runs: from 8 s (10 atoms, 180 k-points, light settings) to 38 s (20 atoms, 96 k-points, spin-polarised, light settings) on 4 vCPUs (AMD EPYC), summing to 3.0 min.", "r²SCAN single point, 2 runs (20 atoms, spin-polarised, light settings): 14 s (90 k-points) and 15 s (96 k-points) on 16 vCPUs (AMD EPYC).", "r²SCAN relaxation (10 atoms, 216 k-points, 5 steps): 15 s on 4 vCPUs (AMD EPYC).", "r²SCAN single point with band energies (10 atoms, 252 k-points, bands at 148 k-points): 9 s on 16 vCPUs (AMD EPYC).", "r²SCAN single point with density of states (10 atoms, 108 k-points, 864-point k-mesh for the density of states): 18 s on 4 vCPUs (AMD EPYC).", "r²SCAN+SOC single point with density of states (10 atoms, 108 k-points, 864-point k-mesh for the density of states): 21 s on 16 vCPUs (AMD EPYC).", "Together these used 31 vCPU-minutes."]}}